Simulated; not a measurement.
{"formula": "Na2TiO3", "space_group": "C2/c", "property": "phonon spectrum", "method": {"name": "harmonic phonons by finite displacements in r²SCAN", "program": "The DFT code for the forces and phonopy 4.13 for the interpolation, with our own scripts for the force constants and sums", "known_error": "In our tests of r²SCAN on insulators without moments, the highest optical frequency at Γ, without any longitudinal shift, was typically 1.3% from the measured one (91 crystals) and the entropy at 298 K 1.2% (62), with nine in ten within about 6 and 4%, but one soft polar mode was 30% too low."}, "notes": ["The force constants are from frozen waves at 6 distinct wavevectors, on a superlattice that is at least 11 Å across.", "The LO–TO splitting is from Born charges and ε∞ found by perturbation theory with r²SCAN.", "The optical frequencies at Γ are without the shift of the longitudinal modes.", "The sums over the modes are given whether or not the crystal survives to each temperature, and leave out anharmonicity and thermal expansion.", "An instability between the calculated wavevectors could be missed, as could a weak one to a uniform strain.", "The Debye temperature is that of a Debye spectrum with the same mean frequency, and can lie far from the usual one, which rests on the sound waves.", "The dispersion's lines are in the reciprocal axes of the conventional cell, and run from Γ up to the wave that doubles the primitive cell. A point with * is interpolated, which is least sure for the lowest branches, and can make a real mode imaginary. At ζ = 0 the longitudinal modes have their shift for that direction.", "Wavevectors q are in the reciprocal axes of the conventional cell.", "The remaining notes are on the crystal's structure and ground state.", "In a wide-gap oxide of Ti, V, Nb, Ta, Mo or W, the gap in r²SCAN is typically 0 to 15% below the measured edge of absorption, by our tests."], "structure": {"cell": {"a": 9.891, "b": 6.445, "c": 5.531, "beta": 115.64}, "sites": [["Na", "8f", 0.1651, 0.0828, 0.0637], ["Ti", "4e", 0, 0.4161, 0.25], ["O", "4e", 0, 0.1415, 0.25], ["O", "8f", 0.1364, 0.4483, 0.065]], "relaxed_in": "r²SCAN", "starting_structure": "a calculated one from the Materials Cloud three-dimensional crystals database, as copied in the data set Massive Atomic Diversity"}, "values": {"has_imaginary_modes": false, "highest_frequency_cm-1": 859, "optical_frequencies_at_gamma_cm-1": [150, 152, 163, 193, 195, 205, 210, 229, 229, 242, 245, 246, 268, 276, 278, 278, 297, 308, 325, 344, 395, 404, 411, 418, 418, 436, 502, 609, 631, 634, 672, 745, 797], "highest_longitudinal_frequency_at_gamma_cm-1": 859, "frequencies_at_zone_boundary_cm-1": {"q = (1/2, 1/2, 1/2)": [64, 117, 121, 138, 159, 188, 188, 191, 205, 218, 221, 229, 245, 246, 268, 272, 274, 284, 292, 303, 312, 313, 367, 367, 402, 413, 443, 447, 498, 514, 615, 632, 663, 682, 782, 808], "q = (1/2, 1/2, 0)": [79, 98, 116, 132, 154, 171, 180, 181, 191, 211, 218, 221, 241, 249, 257, 262, 269, 269, 291, 305, 306, 320, 339, 397, 398, 418, 419, 426, 449, 498, 628, 630, 641, 695, 807, 820], "q = (1, 0, 0)": [82, 102, 109, 149, 154, 169, 170, 192, 194, 218, 226, 228, 239, 246, 263, 264, 272, 276, 288, 300, 308, 319, 334, 383, 399, 401, 407, 425, 470, 498, 636, 660, 678, 680, 742, 817], "q = (0, 0, 1/2)": [102, 102, 121, 121, 178, 178, 188, 188, 196, 196, 227, 227, 247, 247, 272, 272, 282, 282, 297, 297, 309, 309, 365, 365, 421, 421, 447, 447, 484, 484, 631, 631, 708, 708, 777, 777], "q = (1, 0, 1/2)": [131, 131, 143, 143, 167, 167, 200, 200, 207, 207, 227, 227, 247, 247, 260, 260, 282, 282, 296, 296, 301, 301, 370, 370, 422, 422, 444, 444, 551, 551, 612, 612, 651, 651, 780, 780]}, "dispersion_cm-1": {"(ζ, 0, 0)": {"ζ = 0": [0, 0, 0, 150, 153, 163, 193, 195, 205, 210, 229, 238, 242, 245, 246, 268, 278, 278, 278, 308, 325, 339, 356, 395, 404, 412, 418, 418, 436, 502, 631, 634, 672, 705, 745, 797], "ζ = 1/2*": [57, 64, 111, 134, 155, 156, 193, 198, 198, 204, 220, 232, 236, 247, 257, 268, 270, 280, 291, 306, 317, 332, 343, 382, 404, 408, 412, 423, 454, 499, 633, 644, 675, 694, 744, 808], "ζ = 1": [82, 102, 109, 149, 154, 169, 170, 192, 194, 218, 226, 228, 239, 246, 263, 264, 272, 276, 288, 300, 308, 319, 334, 383, 399, 401, 407, 425, 470, 498, 636, 660, 678, 680, 742, 817]}, "(0, ζ, 0)": {"ζ = 0": [0, 0, 0, 150, 152, 163, 193, 204, 205, 210, 229, 229, 242, 245, 250, 268, 276, 278, 297, 308, 311, 325, 344, 395, 404, 411, 418, 418, 436, 502, 609, 631, 634, 694, 797, 859], "ζ = 1/2*": [61, 99, 125, 129, 159, 160, 178, 185, 187, 208, 216, 229, 243, 251, 264, 265, 268, 273, 282, 298, 312, 325, 339, 394, 402, 411, 418, 421, 447, 501, 624, 635, 646, 693, 791, 838], "ζ = 1": [82, 102, 109, 149, 154, 169, 170, 192, 194, 218, 226, 228, 239, 246, 263, 264, 272, 276, 288, 300, 308, 319, 334, 383, 399, 401, 407, 425, 470, 498, 636, 660, 678, 680, 742, 817]}, "(0, 0, ζ)": {"ζ = 0": [0, 0, 0, 150, 155, 163, 193, 195, 205, 212, 229, 229, 242, 245, 246, 268, 278, 278, 281, 308, 325, 325, 395, 404, 405, 418, 418, 436, 492, 502, 631, 634, 672, 743, 745, 797], "ζ = 1/4*": [51, 58, 114, 144, 147, 182, 189, 200, 203, 209, 217, 221, 231, 255, 258, 264, 278, 282, 288, 295, 319, 346, 356, 388, 412, 424, 433, 444, 480, 498, 627, 633, 687, 731, 756, 793], "ζ = 1/2": [102, 102, 121, 121, 178, 178, 188, 188, 196, 196, 227, 227, 247, 247, 272, 272, 282, 282, 297, 297, 309, 309, 365, 365, 421, 421, 447, 447, 484, 484, 631, 631, 708, 708, 777, 777]}}, "density_of_states": {"bin_width_cm-1": 50, "percent_of_modes": [0, 3, 7, 12, 14, 17, 7, 6, 10, 4, 2, 0, 7, 4, 1, 3, 2, 0]}, "mean_frequency_cm-1": 345, "mean_frequency_by_element_cm-1": {"Na": 220, "Ti": 350, "O": 426}, "debye_temperature_of_the_mean_frequency_K": 661, "widest_gap_cm-1": 0, "zero_point_energy_meV_per_atom": 64.1, "vibrational_free_energy_meV_per_atom": {"50 K": 64, "100 K": 63, "200 K": 54, "298 K": 38, "600 K": -48, "1000 K": -218}, "vibrational_entropy_J_per_K_mol_atoms": {"50 K": 0.9, "100 K": 4.1, "200 K": 12.3, "298 K": 19.3, "600 K": 34.5, "1000 K": 46.7}, "isochoric_heat_capacity_J_per_K_mol_atoms": {"50 K": 2.2, "100 K": 7.9, "200 K": 15.7, "298 K": 19.5, "600 K": 23.3, "1000 K": 24.3}, "isochoric_specific_heat_at_298_K_J_per_g_K": 0.825, "mean_on_site_force_constant_N_per_m": {"Na": 72, "Ti": 482, "O": 205}, "rms_displacement_along_one_axis_at_298_K_Å": {"Na": 0.106, "Ti": 0.077, "O": 0.093}, "rms_displacement_along_one_axis_at_0_K_Å": {"Na": 0.062, "Ti": 0.04, "O": 0.058}, "rms_displacement_by_axis_at_298_K_Å": {"Na": {"a": 0.092, "b": 0.114, "c": 0.102}, "Ti": {"a": 0.078, "b": 0.081, "c": 0.066}, "O": {"a": 0.082, "b": 0.1, "c": 0.086}}}, "measured": ["Measured on Na2TiO3 (α): heat capacity 131.2 J/(mol K), or 21.86 J/(K·mol of atoms) (298.15 K).", "Measured on Na2TiO3 (SOL-A): heat capacity 31.36 cal/(mol K) (298 K).", "Measured on Na2TiO3 (phase not stated): heat capacity 125.65 J/(mol K) (298 K).", "Measured on Na2TiO3 (phase not stated): standard entropy 121.8 J/(mol K), or 20.3 J/(K·mol of atoms) (298 K).", "Measured on Na2TiO3 (phase not stated): standard entropy 121.8 J/(mol K) (298 K).", "Measured on Na2TiO3 (A): standard entropy 121.75 J/(mol K), or 20.292 J/(K·mol of atoms) (298 K)."], "ground_state": {"method": "r²SCAN", "program": "dft", "energy_above_hull_meV_per_atom": 0, "magnetic_order": "none"}, "notes_on_the_results": {"notes": ["The zone's boundary is listed only where a wave doubles the cell. The softest mode there has 43% of its kinetic energy on Na, 38% on O and 19% on Ti.", "The spectrum has no gap wider than 6 cm⁻¹."]}, "run_times": {"this_property": ["r²SCAN single point, 85 runs: from 8 s (12 atoms, 4×4×4 k-mesh) to 54 s (24 atoms, 32 k-points) on 4 vCPUs, summing to 35 min.", "r²SCAN DFPT permittivity and Born charges with their ground state (12 atoms, 60 k-points, further k-points of its own for the field's response): 12 s on 16 vCPUs (AMD EPYC).", "phonopy, phonon spectrum and thermal properties from given force constants (12 atoms): 5 s on 4 vCPUs (AMD EPYC).", "phonopy, phonon density of states from given force constants (12 atoms): 3 s on 4 vCPUs (AMD EPYC).", "phonopy, phonon dispersion from given force constants (12 atoms): 2 s on 4 vCPUs (AMD EPYC).", "Together these used 2.4 vCPU-hours."]}}